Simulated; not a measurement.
{"formula": "Li3P", "space_group": "P6_3/mmc", "property": "point defect", "of": {"defect": "interstitial Cu"}, "method": {"name": "r²SCAN supercell at one k-point, searched from several starting structures in PBEsol, corrected for its size, and set against HSE06's band edges", "program": "VASP 6.6.1, with our DFT code for the band edges and the permittivity, and pydefect 0.10.1 for the correction", "known_error": "Twenty-nine levels of Ti to Cu, nearly all in tetrahedral semiconductors, were 0.2 eV from measured ones on average, but both in gaps of over 3.5 eV were 0.8 too high; formation energies were 0.5 eV off for Schottky and Frenkel pairs, nearly all in halides, and a like calculation of neutral oxygen vacancies was 0.8 eV off."}, "notes": ["Charges from +3 to −1 were calculated, in a supercell of 64 atoms whose images lie 10.5 Å apart. There, at one mean-value k-point, away from Γ, VASP relaxed 34 defect structures with PBEsol, and then, with r²SCAN, the best at each charge that the defect held. A relaxation stops, often at its first step in the second functional, once it is predicted to gain under 4 meV more in the first or 8 meV in the second, and that gain is counted. One that runs out of steps may have up to 50 meV left. The size correction (after Kumagai and Oba) uses a static permittivity of 10.9 to 11.0 by axis.", "Aligned by the mean electrostatic potential, HSE06's valence-band top lies 0.32 eV below r²SCAN's, and its conduction-band bottom 0.13 eV below r²SCAN's, whose gap is 1.11 eV with the supercell's settings. Unless it is said below, a deep level stays put while those edges move, so its depth changes by that edge's shift."], "caution": "Some of these results are doubtful; see the notes after them.", "structure": {"cell": {"a": 4.229, "c": 7.557}, "sites": [["Li", "2b", 0, 0, 0.25], ["Li", "4f", "1/3", "2/3", 0.5843], ["P", "2c", "1/3", "2/3", 0.25]], "relaxed_in": "r²SCAN", "starting_structure": "a measured one from the Crystallography Open Database"}, "values": {"host_band_gap_eV": 1.3, "stable_charges": [1, 0], "transition_levels": [{"charges": "+1/0", "above_valence_band_eV": 1.27, "below_conduction_band_eV": 0.04, "kind": "shallow donor"}], "formation_energy_with_fermi_level_at_valence_band_top_eV": {"+2": 0.31, "+1": -0.17, "0": 1.1}, "formation_energy_with_fermi_level_in_mid_gap_eV": 0.48, "growth_for_these_energies": {"favours_the_defect": "most", "chemical_potentials_from_elements_at_0_K_eV": {"Cu": 0.0}, "in_equilibrium_with": ["elemental Cu"]}}, "ground_state": {"method": "r²SCAN", "program": "our DFT code", "energy_above_hull_meV_per_atom": 0, "magnetic_order": "none"}, "notes_on_the_results": {"notes": ["The level (+1/0) is shallow: no deeper state of its electron was found by a search that began in PBEsol, and a hydrogen-like model with a calculated band mass of 0.32 free-electron masses binds it by roughly 0.036 eV.", "At a charge of +1, it has 3 P at 2.35 Å and 7 Li at 2.60 to 2.78 Å, and one Li atom has moved 2.6 Å away from it.", "Where Cu has a partly filled d or f shell, its levels are less sure, since r²SCAN misplaces such a shell. At charges of +3, +1 and −1, 14 of the structures began with this Cu exchanged with a nearby Li. Low-lying results were relaxed at neighbouring charges too. The promising ones were relaxed with r²SCAN too, and were to count only where they lay over 0.05 eV below the best other structure. In VASP's runs with r²SCAN, those led to a lower structure than the rest of the search did, by 0.36 eV at +3, 0.41 eV at +2 and 0.42 eV at +1. At +3, +2 and +1 this Cu has taken the place of one Li, and lies 0.04 to 0.07 Å from that site. So the defect is there really Cu on Li's site, with an interstitial Li 2.60 to 2.63 Å away. At +1 that Li has 7 Li at 2.36 to 2.80 Å, 1 Cu at 2.60 Å and 3 P at 2.63 to 2.65 Å. No barrier between the forms was calculated, so a higher one may persist, with other levels. With a shallow or a trapped carrier, the defect keeps the form that it has at the charge which binds that carrier. The distortions that might trap a carrier at +1 were sought only on the Cu and the atoms nearest it, which needn't include the displaced Li. Once this Cu has the site of one Li, and that atom lies about 3.2 Å away or more, the two are taken as separate defects, and aren't counted here. Those may together cost less.", "With the Fermi level at the valence-band top, the formation energy is 1.19 eV at a charge of +3 and 3.88 eV at −1. By these runs those charges are never stable, and in a larger cell the defect may not keep them.", "With the Fermi level less than 0.17 eV above the valence-band top its energy is below zero, so it would form until it had pushed the Fermi level back.", "At a charge of +2, where it isn't stable, the last carriers may be the band's own, which only so small a cell holds near the defect. Only its likeliest places were calculated, so a lower one may have been missed. Only the nearest neighbours are listed, so longer bonds may be left out.", "The remaining notes are on the crystal's structure and ground state.", "Learned potentials relaxed some other structures of this formula and put them higher, and DFT didn't calculate them, so one may still be lower.", "At its size, the gap in r²SCAN is typically 20 to 40% too narrow, by our tests, and can be under half the real one."]}, "run_times": {"this_property": ["Our DFT code, r²SCAN single point (8 atoms, 108 k-points): 4 s on 4 vCPUs (Intel Xeon).", "Our DFT code, HSE06 single point with band energies (8 atoms, 196 k-points, bands at 2 k-points): 25 s on 16 vCPUs (Intel Xeon).", "Our DFT code, r²SCAN single point with band energies (8 atoms, 196 k-points, bands at 4 k-points): 6 s on 4 vCPUs (Intel Xeon).", "Our DFT code, r²SCAN DFPT Γ-point phonons, permittivity and Born charges with their ground state (8 atoms, 196 k-points, further k-points of its own for the field's response): 17 s on 16 vCPUs (Intel Xeon).", "pydefect, finite-size charge corrections, 40 runs: 2 to 4 s each on 4 vCPUs (AMD EPYC), summing to 1.9 min.", "Its runs, timed or not, include those on the perfect crystal, and any on an element, but not those behind its hull of competing phases."]}}